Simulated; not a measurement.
{"formula": "C12H24Br8Fe3N24", "space_group": "P-3", "property": "orbital make-up of the electronic states", "method": {"name": "r²SCAN+rVV10, with Löwdin's projections of the states", "program": "our DFT code", "known_error": "In our tests on 61 crystals, our DFT code and VASP agreed within 0.05 eV on a centre and 1 point on a share nine times in ten, but another choice of orbitals often changes a share by 10 to 60% of itself, and typically moves a centre by 0.1 eV, or by 0.3 for an early metal's d and 0.7 for a metal's p."}, "notes": ["Our DFT code projects the states on free atoms' orbitals, made orthogonal by Löwdin's method, and our own script averages over energy, so counts and shares are approximate.", "A shell's centre is the mean energy of the middle 80% of its filled states, over all its element's atoms, and its marks are the means around their 10% and 90% points. Its count includes its share of the bonds, so a formally empty shell has one too.", "What a shell has below the lowest energy that is counted, as in the 2s bands of N, O and F, is left out, so its count can be short.", "Energies are from the valence-band top, and states are counted down to −12 eV. A shell may have gaps between its marks, so its centre is a mean and needn't be a level. Weight in a distant band can pull a mark far out, and the centre too.", "The shares of the highest filled and the lowest empty state are means over any states that are degenerate with them. Those within 0.3 eV can differ, since a flatter band nearby can outweigh that state.", "The rest of the states lies in shells that aren't named, such as most elements' outer s, or in no orbital, as between the atoms. Most metals' empty p shells aren't projected on, so their neighbours' counts and shares take in part of that weight.", "These states are calculated without spin–orbit coupling, which would split Br 4p.", "The remaining notes are on the crystal's structure and ground state.", "Without a U, the gap in r²SCAN+rVV10 of a compound with moments on an open d shell can be several times too narrow.", "r²SCAN+rVV10 can choose the wrong magnetic order, or give one to a crystal that really has none."], "caution": "The crystal's structure or ground state is in some doubt; see the notes after the results.", "structure": {"cell": {"a": 12.533, "c": 6.673}, "sites": [["Fe", "1a", 0, 0, 0], ["Fe", "2d", "1/3", "2/3", 0.0402], ["C", "6g", -0.0019, 0.3777, 0.4028], ["C", "6g", 0.0336, 0.8058, 0.7975], ["N", "6g", 0.0308, 0.2908, 0.321], ["N", "6g", 0.0348, 0.143, 0.1663], ["N", "6g", 0.0693, 0.8574, 0.2656], ["N", "6g", 0.1403, 0.3007, 0.3589], ["H", "6g", 0.0086, 0.3799, 0.5648], ["H", "6g", 0.0593, 0.468, 0.3384], ["H", "6g", 0.0972, 0.6534, 0.6361], ["H", "6g", 0.1256, 0.8357, 0.8498], ["Br", "2d", "1/3", "2/3", 0.3896], ["Br", "6g", 0.1548, 0.493, 0.9197]], "relaxed_in": "r²SCAN+rVV10", "starting_structure": "a measured one from the Crystallography Open Database"}, "values": {"filled_shells": {"Fe 3d": {"electrons_per_atom": 6.2, "centre_eV": -3.53, "lower_mark_eV": -5.7, "upper_mark_eV": -0.1}, "C 2p": {"electrons_per_atom": 2.7, "centre_eV": -6.41, "lower_mark_eV": -9.4, "upper_mark_eV": -3.2}, "N 2p": {"electrons_per_atom": 2.8, "centre_eV": -5.29, "lower_mark_eV": -9.5, "upper_mark_eV": -2.9}, "H 1s": {"electrons_per_atom": 0.6, "centre_eV": -6.78, "lower_mark_eV": -9.8, "upper_mark_eV": -4.2}, "Br 4p": {"electrons_per_atom": 5.5, "centre_eV": -2.55, "lower_mark_eV": -4.3, "upper_mark_eV": -1.6}}, "shares_within_0.3_eV_of_the_valence_band_top_percent": {"Fe 3d": 86, "N 2p": 8, "C 2p": 5, "the rest": 1}, "shares_within_0.3_eV_of_the_conduction_band_bottom_percent": {"Fe 3d": 81, "Br 4p": 17, "the rest": 1}, "shares_of_the_highest_filled_state_percent": {"Fe 3d": 82, "N 2p": 10, "C 2p": 8, "the rest": 1}, "shares_of_the_lowest_empty_state_percent": {"Fe 3d": 83, "Br 4p": 15, "the rest": 1}}, "ground_state": {"method": "r²SCAN+rVV10", "program": "our DFT code", "energy_above_hull_meV_per_atom": 274, "magnetic_order": "antiferromagnetic", "kind_of_order_is_decided_in_this_method": false}, "notes_on_the_results": {"notes": ["The remaining notes are on the crystal's structure and ground state.", "The magnetic order is undecided, since the lowest states are too close to rank with confidence."]}, "run_times": {"this_property": ["Our DFT code, r²SCAN+rVV10 single point with density of states (71 atoms, 45 k-points, 225-point k-mesh for the density of states, spin-polarised): 15 min on 16 vCPUs (Intel Xeon)."]}}